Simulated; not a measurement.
{"material": "amorphous Si₃N₄", "defect": "Eu in place of Si", "method": "These results are calculated by density functional theory, in the hybrid HSE06 unless a key names another functional. The film is modelled by 6 periodic cells, with no surface, which were chosen from 32 for a low energy, a wide gap and few dangling bonds. First learned NEP potentials quenched them from the melt at about 20 K/ps and a chosen density, with springs against gas molecules, and the learned PET-MAD-S 1.6 annealed those. r²SCAN then aged each by keeping whichever of over 100 local disturbances lowered it, and r²SCAN+rVV10 relaxed it to zero stress. Plain r²SCAN then relaxed its atoms once more. Each site is a random Si atom of a cell. The film only relaxes about the defect, and isn't melted or annealed with it, so an impurity that was there during growth may be bonded otherwise. Our plane-wave PAW DFT code relaxed each charge at fixed volume and spin, first in r²SCAN (500 eV) from distorted starts and from the neighbouring charges' structures, and then in HSE06 (450 eV) from the best of those, at Γ. Spin–orbit coupling and zero-point motion are left out. Charged cells have Kumagai and Oba's correction, and vertical levels that of Gake et al., both in our own code, with the film's dielectric constants from perturbation theory in r²SCAN, at Γ in one to three of its cells. A carrier that is trapped away from the defect gets a point charge of its own, even in a neutral cell. Where such a neutral has one pair and no spin, the defect's point charge is shifted by the dipole of the ions' moves. With a distant carrier the correction is rough, and can be off by more than the error stated below.", "known_error": "In our tests, mostly on vacancies, H and main-group guests in oxides and nitrides, a site's thermodynamic level in HSE06 moved by 0.05 eV in VASP at the same structures (root mean square), by 0.2 in a cell four times as large, and by 0.2 with 60% more starts, which moved a mean of six sites by 0.1. Most hardly moved, and a few by 1 eV or more. Those starts moved HSE06's vertical levels by 0.4 eV, and formation energies in both HSE06 and r²SCAN by 0.2, apart from two sites in Si₃N₄. Where we compared them, HSE06's gaps of such cells lay from about 1.5 eV under measured ones (SiO₂ and AlN) to about 1 over (Nb₂O₅), so whether a level near an edge is in a real film's gap isn't settled.", "check_against_measurements": "We found no measured level of an identified defect in an amorphous nitride. In HSE06, eleven vertical levels in amorphous oxides were 0.9 eV from measured absorption, photoemission and detrapping energies (root mean square), which misses our bar of 0.6, though an absorption also has the attraction that these leave out. The error in a change was 1.2 eV, against 2.1 for predicting none. HSE06's thermodynamic levels in two silicate glasses failed against redox potentials in melts: under 80% of pairs were in order, and changes were worse than predicting none. A melt compensates each charge and these cells don't, and the errors follow the defect's charge, by about 1 eV for each unit.", "warnings": ["Where a relaxed state has an unpaired hole on the film's anions, its spin was only tried parallel to the 4f shell's."], "definitions": "A level is the Fermi level at which two relaxed charges are equal in energy, whatever barrier lies between them. A vertical level keeps the atoms of its first charge, and has no attraction between electron and hole. Each method's edges are its own highest filled and lowest empty levels of the same cell with nothing added. They can be tail states, and they and the film's own traps can lie on the miscoordinated atoms that a fast quench leaves. U is the level at which a charge gains an electron less that at which it loses one. It is given only at sites where every carrier is on or beside the defect, and the spin on the Eu changes in both steps with no bond between anions made or broken, so its mean needn't be the difference of the mean levels. A carrier counts as spread if under about half of it lies in a sphere of 15 atoms' volume. So small a cell can't hold a shallow, hydrogen-like state. A state with no unpaired electron is spin-restricted. Each method has its own state of each charge, which is the lowest that it found before any correction, except that one with a spread carrier has to be 0.7 eV lower to count, and one with a carrier trapped elsewhere 0.5 eV. Charges that weren't tried can be lower, as the film itself can trap further carriers. A bond is any contact within 0.45 Å of the covalent radii's sum that no third atom bridges at over 80°. But two cations, or two anions, that have two N or O neighbours in common count as bonded only if they share a filled orbital near the gap. Formation energies have the Fermi level at the method's own valence edge, and exchange atoms with distorted bcc Eu and Si. They leave out what the glass itself gained, where undoing the defect shows a gain. If the Eu held all the change, its formal valence would be the charge plus 4. An atom's spin or share is that in its Voronoi cell. Where a state lists contacts between the film's cations, two that have an N or O neighbour in common appear only if they share a filled orbital near the gap. A real bond can be missing from that list.", "charges_tried": ["0", "−1", "−2"], "site": "4 of 6", "place_angstrom": [5.27, 7.87, 7.98], "bonds_of_the_Si_that_was_there_in_r2scan": "N at 1.70, N at 1.73, N at 1.74, N at 1.81 Å", "the_host_cells_atoms_by_number_of_bonds_in_r2scan": {"N": {"2": 3, "3": 56, "4": 5}, "Si": {"4": 46, "5": 2}}, "structure_before_relaxing_made_from_the_r2scan_host": {"lattice_angstrom": [[10.895, -0.11, -0.23], [-0.111, 10.593, 0.037], [-0.231, 0.037, 10.568]], "positions_angstrom": {"N1": [8.18, 4.23, 0.93], "N2": [6.52, 0.1, 9.46], "N3": [7.82, 9.2, 4.79], "N4": [3.16, 2.53, 0.58], "N5": [0.16, 4.86, 8.09], "N6": [5.73, 0.32, 6.84], "N7": [5.23, 3.56, 2.25], "N8": [5.9, 0.13, 4.06], "N9": [1.57, 10.33, 7.78], "N10": [7.11, 6.58, 0.59], "N11": [5.29, 4.15, 7.15], "N12": [2.09, 9.65, 10.44], "N13": [7.27, 9.54, 2.02], "N14": [4.32, 7.58, 6.56], "N15": [3.23, 3.65, 5.17], "N16": [2.48, 4.24, 2.72], "N17": [7.47, 2.34, 8.16], "N18": [1.25, 0.19, 2.22], "N19": [9.86, 2.35, 6.88], "N20": [9.54, 6.27, 9.98], "N21": [8.59, 1.46, 0.4], "N22": [4.88, 6.47, 9.06], "N23": [1.02, 7.09, 6.51], "N24": [9.58, 3.28, 4.01], "N25": [4.81, 5.26, 4.49], "N26": [6.9, 1.74, 2.34], "N27": [1.92, 1.7, 6.45], "N28": [6.91, 8.38, 7.76], "N29": [8.71, 10.39, 7.96], "N30": [4.51, 9.2, 8.72], "N31": [4.66, 8.19, 0.63], "N32": [4.71, 6.1, 1.79], "N33": [8.92, 7.16, 2.11], "N34": [7.29, 5.13, 8.63], "N35": [2.18, 9.92, 4.8], "N36": [9.76, 3.53, 9.56], "N37": [10.87, 2.75, 1.55], "N38": [7.17, 5.26, 3.31], "N39": [8.37, 8.78, 10.25], "N40": [5.85, 2.62, 10.38], "N41": [7.79, 4.11, 5.99], "N42": [1.22, 1.8, 4.05], "N43": [1.27, 2.48, 8.97], "N44": [5.33, 8.03, 3.6], "N45": [9.33, 7.93, 6.5], "N46": [3.6, 4.05, 9.38], "N47": [-0.28, 8.82, 8.97], "N48": [2.66, 8.55, 2.48], "N49": [1.31, 4.8, 0.21], "N50": [10.42, 10.21, 5.78], "N51": [2.99, 6.85, 4.39], "N52": [9.47, 0.51, 3.03], "N53": [5.72, 2.46, 4.88], "N54": [2.82, 5.52, 7.28], "N55": [0.02, 5.5, 2.73], "N56": [2.38, 7.81, 8.79], "N57": [3.78, 1.49, 3.0], "N58": [8.13, 1.24, 5.53], "N59": [3.88, 1.31, 8.79], "N60": [9.49, 5.95, 4.81], "N61": [0.95, 4.51, 5.32], "N62": [0.29, 7.95, 4.06], "N63": [0.25, 8.2, 1.18], "N64": [6.75, 6.78, 5.57], "Si65": [7.53, 9.54, 8.91], "Si66": [2.08, 3.61, 10.06], "Si67": [6.29, 0.96, 5.51], "Si68": [5.5, 5.11, 2.94], "Si69": [10.62, 7.15, 2.35], "Si70": [8.03, 5.71, 1.96], "Si71": [4.94, 7.01, 5.02], "Si72": [5.34, 6.65, 0.23], "Si73": [1.35, 0.1, 6.06], "Si74": [7.65, 8.09, 6.18], "Si75": [7.79, 5.53, 4.99], "Si76": [4.2, 5.05, 8.19], "Si77": [5.13, 0.16, 8.33], "Si78": [10.46, 7.28, 5.35], "Si79": [6.63, 3.06, 1.33], "Si80": [-0.21, 3.17, 8.38], "Si81": [4.85, 3.74, 5.55], "Si82": [8.1, 0.59, 1.91], "Si83": [1.75, 2.88, 5.28], "Si84": [2.38, 0.58, 3.5], "Si85": [2.02, 8.28, 4.08], "Si86": [7.11, 1.65, 9.69], "Si87": [3.44, 8.7, 9.91], "Si88": [10.62, 5.05, 9.49], "Si89": [6.99, 3.97, 7.55], "Si90": [8.9, 2.9, 5.45], "Si91": [9.89, 9.35, 7.28], "Si92": [9.53, 2.9, 0.5], "Si93": [7.93, 5.56, 10.0], "Si94": [7.91, 8.21, 1.15], "Si95": [9.12, -0.08, 4.68], "Si96": [0.98, 4.37, 1.87], "Si97": [1.35, 9.15, 8.96], "Si98": [4.19, 7.75, 2.26], "Si99": [2.68, 7.22, 7.19], "Si100": [3.54, 2.98, 2.14], "Si101": [11.0, 1.32, 2.58], "Si102": [2.93, 5.1, 4.26], "Si103": [5.48, 1.63, 3.37], "Si104": [6.51, 9.3, 3.63], "Si105": [1.56, 9.36, 1.39], "Si106": [1.18, 5.39, 6.84], "Si107": [2.27, 1.35, 8.1], "Si108": [10.42, 4.69, 4.07], "Si109": [8.53, 1.32, 7.27], "Si110": [9.9, 7.98, 10.1], "Si111": [4.21, 2.55, 9.93], "Eu112": [5.27, 7.87, 7.98]}}, "gap_in_hse06_ev": 4.14, "gap_in_r2scan_ev": 3.26, "levels": [{"charges": "0/−1", "above_valence_edge_in_hse06_ev": 1.43, "below_conduction_edge_in_hse06_ev": 2.71, "above_valence_edge_in_r2scan_ev": 0.89, "notes_on_hse06": ["Here the spin changes on the atoms beside the Eu, and hardly on the Eu itself."]}, {"charges": "−1/−2", "above_valence_edge_in_hse06_ev": null, "below_conduction_edge_in_hse06_ev": null, "notes_on_hse06": ["Here there is no value, as our model of point charges can't reliably place the carriers of charge −2."]}], "vertical_levels": [{"from_charge": "0", "to_charge": "−1", "above_valence_edge_in_hse06_ev": 2.49, "below_conduction_edge_in_hse06_ev": 1.65}, {"from_charge": "−1", "to_charge": "0", "above_valence_edge_in_hse06_ev": 0.57, "below_conduction_edge_in_hse06_ev": 3.57}, {"from_charge": "−1", "to_charge": "−2", "above_valence_edge_in_hse06_ev": 4.17, "below_conduction_edge_in_hse06_ev": -0.03, "notes_on_hse06": ["Here it lies within the conduction band."]}], "states_in_hse06": [{"charge": "0", "unpaired_electrons": 7, "carriers": "on or beside the defect", "lowest_of_the_charges_tried_at_fermi_levels": "unknown, as one charge has no reliable energy", "formation_energy_in_r2scan_ev": 1.63, "bonds_of_the_added_Eu": "N at 2.16, N at 2.35, N at 2.37, N at 2.42, N at 2.48, N at 2.58, N at 3.00 Å", "atoms_with_most_spin": [{"atom": "Eu112", "spin": 6.04}, {"atom": "N30", "spin": 0.73, "from_the_added_atom_angstrom": 2.5, "bonds": "Si at 1.70, Si at 1.72, Eu at 2.48 Å"}, {"atom": "N56", "spin": 0.14, "from_the_added_atom_angstrom": 3.6, "bonds": "Si at 1.70, Si at 1.73, Si at 1.76 Å"}], "other_minima": [{"uncorrected_energy_over_this_in_hse06_ev": 0.26, "unpaired_electrons": 7, "carriers": "some trapped elsewhere in the film"}], "unpaired_electrons_tried_in_either_method": [7], "starts": {"HSE06": 3, "r²SCAN": 11}, "largest_force_ev_per_angstrom": 0.039, "relaxed_positions_of_atoms_that_moved_over_0.15_angstrom": {"N6": [5.57, 0.28, 6.82], "N9": [1.12, 10.32, 7.78], "N10": [6.9, 6.75, 0.77], "N14": [4.34, 7.53, 6.35], "N15": [3.22, 3.79, 5.11], "N19": [9.8, 2.52, 6.84], "N22": [4.65, 5.81, 9.56], "N23": [1.21, 7.06, 6.35], "N25": [4.91, 5.33, 4.57], "N28": [7.35, 8.63, 7.64], "N29": [9.03, 10.61, 8.11], "N30": [4.77, 8.96, 8.98], "N31": [4.33, 7.91, 0.81], "N32": [4.66, 5.94, 2.04], "N36": [9.65, 3.69, 9.62], "N40": [5.73, 2.52, 10.32], "N42": [1.16, 1.71, 4.22], "N43": [0.97, 2.27, 9.1], "N45": [9.65, 8.2, 6.4], "N46": [3.27, 3.48, 8.99], "N47": [-0.25, 8.67, 9.02], "N48": [2.75, 9.03, 2.6], "N50": [10.36, 10.52, 5.65], "N51": [2.86, 6.87, 3.77], "N56": [2.58, 7.99, 8.6], "N59": [3.72, 0.93, 8.84], "N61": [0.85, 4.41, 5.45], "N64": [6.98, 6.87, 5.66], "Si65": [7.8, 9.63, 8.89], "Si66": [1.96, 3.35, 10.05], "Si68": [5.6, 5.01, 3.05], "Si70": [7.92, 5.8, 1.84], "Si71": [5.3, 7.08, 5.08], "Si72": [5.18, 6.44, 0.49], "Si73": [1.2, 0.47, 5.6], "Si74": [7.97, 8.28, 6.12], "Si76": [4.02, 4.81, 8.36], "Si77": [5.13, -0.05, 8.32], "Si78": [10.6, 7.34, 5.32], "Si84": [2.6, 0.2, 3.28], "Si88": [10.83, 5.12, 9.54], "Si91": [10.27, 9.64, 7.29], "Si93": [8.38, 5.01, 9.8], "Si98": [4.04, 7.6, 2.52], "Si99": [2.86, 7.22, 7.08], "Si102": [3.1, 5.16, 4.02], "Si107": [2.07, 1.23, 8.11], "Si111": [4.09, 2.25, 9.86], "Eu112": [5.98, 7.02, 8.04]}}, {"charge": "−1", "unpaired_electrons": 6, "carriers": "on or beside the defect", "lowest_of_the_charges_tried_at_fermi_levels": "unknown, as one charge has no reliable energy", "formation_energy_in_r2scan_ev": 2.52, "correction_included_in_hse06_ev": 0.05, "bonds_of_the_added_Eu": "N at 2.17, N at 2.31, N at 2.37, N at 2.41, N at 2.43, N at 2.64, N at 3.09 Å", "atoms_with_most_spin": [{"atom": "Eu112", "spin": 6.04}], "unpaired_electrons_tried_in_either_method": [6], "starts": {"HSE06": 1, "r²SCAN": 14}, "largest_force_ev_per_angstrom": 0.036, "relaxed_positions_of_atoms_that_moved_over_0.15_angstrom": {"N2": [6.65, 0.1, 9.39], "N9": [1.13, 10.29, 7.75], "N10": [6.87, 6.76, 0.78], "N14": [4.3, 7.53, 6.34], "N15": [3.22, 3.78, 5.09], "N19": [9.79, 2.53, 6.83], "N22": [4.66, 5.77, 9.57], "N23": [1.2, 7.02, 6.32], "N25": [4.91, 5.33, 4.58], "N28": [7.39, 8.65, 7.65], "N29": [9.04, 10.64, 8.11], "N30": [4.82, 8.91, 9.02], "N31": [4.21, 7.83, 0.79], "N32": [4.67, 5.92, 2.06], "N34": [7.38, 5.23, 8.55], "N36": [9.66, 3.7, 9.62], "N40": [5.73, 2.54, 10.32], "N42": [1.18, 1.68, 4.21], "N43": [0.97, 2.26, 9.09], "N45": [9.66, 8.2, 6.39], "N46": [3.27, 3.46, 8.97], "N48": [2.75, 9.04, 2.6], "N49": [1.41, 4.67, 0.23], "N50": [10.35, 10.53, 5.65], "N51": [2.84, 6.86, 3.74], "N56": [2.47, 7.88, 8.63], "N59": [3.73, 0.91, 8.84], "N61": [0.83, 4.38, 5.44], "N64": [6.98, 6.88, 5.66], "Si65": [7.81, 9.66, 8.9], "Si66": [1.96, 3.34, 10.04], "Si68": [5.61, 5.01, 3.06], "Si70": [7.9, 5.81, 1.83], "Si71": [5.28, 7.08, 5.08], "Si72": [5.14, 6.42, 0.48], "Si73": [1.21, 0.44, 5.64], "Si74": [7.97, 8.29, 6.13], "Si76": [4.02, 4.79, 8.35], "Si77": [5.17, -0.15, 8.39], "Si78": [10.6, 7.34, 5.31], "Si84": [2.57, 0.2, 3.28], "Si88": [10.84, 5.13, 9.53], "Si91": [10.26, 9.64, 7.29], "Si93": [8.38, 5.03, 9.78], "Si98": [4.02, 7.59, 2.5], "Si99": [2.83, 7.2, 7.1], "Si102": [3.11, 5.15, 4.0], "Si107": [2.09, 1.2, 8.11], "Si111": [4.09, 2.24, 9.85], "Eu112": [5.92, 7.11, 8.07]}}, {"charge": "−2", "unpaired_electrons": 7, "carriers": "some trapped elsewhere in the film", "lowest_of_the_charges_tried_at_fermi_levels": "unknown, as one charge has no reliable energy", "bonds_of_the_added_Eu": "N at 2.17, N at 2.33, N at 2.37, N at 2.42, N at 2.42, N at 2.65, N at 3.08 Å", "atoms_with_most_spin": [{"atom": "Eu112", "spin": 6.04}, {"atom": "Si79", "spin": 0.47, "from_the_added_atom_angstrom": 5.6, "bonds": "N at 1.70, N at 1.72, N at 1.77 Å"}, {"atom": "N1", "spin": 0.13, "from_the_added_atom_angstrom": 4.8, "bonds": "Si at 1.75, Si at 1.75, Si at 1.77 Å"}], "other_minima": [{"uncorrected_energy_over_this_in_hse06_ev": 0.8, "unpaired_electrons": 7, "carriers": "on or beside the defect"}], "unpaired_electrons_tried_in_either_method": [7], "starts": {"HSE06": 2, "r²SCAN": 12}, "largest_force_ev_per_angstrom": 0.022, "relaxed_positions_of_atoms_that_moved_over_0.15_angstrom": {"N1": [8.53, 4.46, 0.8], "N2": [6.68, 0.12, 9.41], "N5": [0.36, 4.82, 8.09], "N7": [5.06, 3.34, 2.53], "N9": [1.17, 10.3, 7.69], "N10": [6.88, 6.76, 0.79], "N14": [4.33, 7.53, 6.33], "N15": [3.24, 3.77, 5.07], "N16": [2.42, 4.07, 2.72], "N19": [9.8, 2.52, 6.82], "N20": [9.78, 6.28, 9.84], "N22": [4.67, 5.76, 9.56], "N23": [1.24, 7.02, 6.29], "N25": [4.96, 5.31, 4.57], "N28": [7.41, 8.64, 7.66], "N29": [9.04, 10.65, 8.1], "N30": [4.85, 8.9, 9.06], "N31": [4.2, 7.77, 0.79], "N32": [4.67, 5.84, 2.06], "N34": [7.43, 5.24, 8.56], "N36": [9.74, 3.7, 9.54], "N40": [5.68, 2.5, 10.35], "N42": [1.16, 1.65, 4.21], "N43": [0.99, 2.23, 9.08], "N45": [9.68, 8.19, 6.39], "N46": [3.27, 3.45, 8.99], "N48": [2.74, 9.0, 2.6], "N49": [1.44, 4.67, 0.22], "N50": [10.34, 10.53, 5.65], "N51": [2.86, 6.82, 3.74], "N53": [5.6, 2.42, 5.0], "N56": [2.49, 7.89, 8.61], "N57": [3.74, 1.31, 3.02], "N59": [3.74, 0.89, 8.83], "N61": [0.86, 4.37, 5.4], "N64": [7.0, 6.87, 5.65], "Si65": [7.82, 9.67, 8.91], "Si66": [1.96, 3.31, 10.06], "Si68": [5.65, 4.93, 3.03], "Si70": [7.95, 5.77, 1.79], "Si71": [5.32, 7.05, 5.07], "Si72": [5.17, 6.38, 0.49], "Si73": [1.21, 0.42, 5.66], "Si74": [7.99, 8.28, 6.13], "Si76": [4.04, 4.78, 8.36], "Si77": [5.19, -0.16, 8.42], "Si78": [10.61, 7.33, 5.31], "Si79": [6.34, 3.02, 1.36], "Si84": [2.53, 0.13, 3.29], "Si87": [3.49, 8.54, 9.93], "Si88": [10.94, 5.13, 9.46], "Si91": [10.27, 9.66, 7.28], "Si93": [8.53, 5.08, 9.73], "Si95": [9.08, 0.06, 4.62], "Si98": [4.03, 7.55, 2.51], "Si99": [2.86, 7.2, 7.08], "Si100": [3.44, 2.78, 2.21], "Si102": [3.16, 5.12, 3.96], "Si106": [1.3, 5.35, 6.76], "Si107": [2.12, 1.22, 8.09], "Si111": [4.07, 2.2, 9.86], "Eu112": [5.95, 7.1, 8.08]}}]}